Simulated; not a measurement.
{"formula": "Mg2Mo3O8", "space_group": "P6_3mc", "property": "point defect", "of": {"defect": "F on O's site", "site": ["O", "6c", 0.4875, 0.5125, 0.5806]}, "method": {"name": "HSE06 supercell at one k-point, with the atoms held where r²SCAN left them after a search in PBEsol, and corrected for its size", "program": "VASP 6.6.1, with our DFT code for the band gap and the permittivities, and pydefect 0.10.1 for the correction", "known_error": "Twenty donors' levels were 0.13 eV from measured ones on average, but the eight deeper than 0.1 eV were 0.3 off and the worst 1.2."}, "notes": ["Only the nearest neighbours are listed, so longer bonds may be left out.", "In such a compound of Mo, HSE06's gap may be too wide as well as too narrow, and the levels' depths err with it.", "The remaining notes are on the crystal's structure and ground state.", "The gap in r²SCAN is typically 20 to 30% too narrow, by our tests."], "caution": "Some of these results are doubtful; see the notes after them.", "structure": {"cell": {"a": 5.754, "c": 9.923}, "sites": [["Mg", "2b", "1/3", "2/3", 0], ["Mg", "2b", "1/3", "2/3", 0.4355], ["Mo", "6c", 0.1455, 0.8545, 0.6968], ["O", "2a", 0, 0, 0.0543], ["O", "2b", "1/3", "2/3", 0.8024], ["O", "6c", 0.1674, 0.8326, 0.3138], ["O", "6c", 0.4875, 0.5125, 0.5806]], "relaxed_in": "r²SCAN", "starting_structure": "a measured one from the Crystallography Open Database"}, "values": {"host_band_gap_eV": 2.98, "stable_charges": [1, 0], "further_charges_may_be_stable": true, "transition_levels": [{"charges": "+1/0", "above_valence_band_eV": 2.29, "below_conduction_band_eV": 0.69}]}, "ground_state": {"method": "r²SCAN", "program": "our DFT code", "energy_above_hull_meV_per_atom": 0, "magnetic_order": "none"}, "notes_on_the_results": {"notes": ["Charges from +1 to −1 were calculated, in a supercell of 78 atoms whose images lie 9.9 Å apart. There, at one mean-value k-point, away from Γ, VASP relaxed ten defect structures with PBEsol, and then, with r²SCAN, the best at each charge that the defect held. A relaxation stops, often at its first step in the second functional, once it is predicted to gain under 4 meV more in the first or 8 meV in the second, and that gain is counted. One that runs out of steps may have up to 50 meV left. The size correction (after Kumagai and Oba) uses a static permittivity of 6.8 to 13.8 by axis. Of three sites it is on the one that is lowest at a charge of +1, by 0.44 and 0.67 eV in PBEsol. Its other charges were started only there, and on another site its levels may differ. Of the four sites that O has, only three were calculated.", "VASP then ran HSE06 on three of the defect's structures and on the perfect cell, with the atoms held. Those are the states that were stable in r²SCAN or might become so, and the hybrid hasn't tested any other charge. The valence-band top is the perfect cell's highest level, moved by r²SCAN's step from its k-point to the true top, and the gap of 3.0 eV is HSE06's by our DFT code.", "As the Fermi level rises through the gap, the defect's charge goes from +1 to 0. (+1/0) lies 2.29 eV above the valence-band top and 0.69 eV below the conduction-band bottom. No negative state was found to be stable in the gap (but no starting structure put a second electron into the first one's distortion).", "Counting from the valence-band top, the study from r²SCAN's energies, in the same gap, has (+1/0) at 2.07 eV. That study's energy at a charge of 0 isn't plain r²SCAN's, whose self-interaction tends to spread a carrier. The trapped electron's energy is taken from its orbital, as calculated in the same structure without that carrier. Not all of that study's levels are settled.", "At a charge of +1, it has 2 Mg at 1.98 to 2.20 Å and 2 Mo at 2.28 Å, where O had 2 Mg at 1.96 to 2.11 Å and 2 Mo at 2.08 Å. At a charge of 0, with one unpaired electron and 71% of the atoms' spin on one Mo, it has 2 Mg at 1.96 to 2.17 Å and 2 Mo at 2.28 Å, where O had 2 Mg at 1.96 to 2.11 Å and 2 Mo at 2.08 Å.", "With self-interaction taken out, the study in r²SCAN traps an electron 0.91 eV from the conduction-band bottom, at a charge of 0. Methods can differ by half an eV or more on such a carrier, even on one structure.", "At a charge of −1 the extra electrons spread widely from each of the search's usual starting structures that settled in PBEsol, whose conduction band lies too low. So four distorted starting structures were relaxed again at a k-point where that band lies 0.06 eV higher. None gave a settled structure with those electrons localised in the gap. A DX centre isn't ruled out."]}, "run_times": {"this_property": ["Our DFT code, r²SCAN single point (26 atoms, 48 k-points): 14 s on 4 vCPUs (Intel Xeon).", "Our DFT code, HSE06 single point with band energies (26 atoms, 48 k-points, bands at 1 k-point): 59 s on 16 vCPUs (AMD EPYC).", "Our DFT code, r²SCAN single point with band energies (26 atoms, 75 k-points, bands at 4 k-points): 21 s on 4 vCPUs (Intel Xeon).", "Our DFT code, r²SCAN DFPT Γ-point phonons, permittivity and Born charges with their ground state (26 atoms, 75 k-points, further k-points of its own for the field's response): 3.0 min on 16 vCPUs (Intel Xeon).", "pydefect, finite-size charge corrections, 17 runs: 2 to 5 s each on 4 vCPUs (AMD EPYC), summing to 54 s.", "Its runs, timed or not, include those on the perfect crystal, and the semilocal search for the defect's structures."]}}